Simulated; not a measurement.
{"material": "amorphous La₅₄Y₂₄Al₂₂ oxynitride with 48% N", "nominal_atomic_percent": {"Al": 9.96, "La": 24.44, "N": 26.28, "O": 28.47, "Y": 10.86}, "how_its_cells_were_made": "The learned potential PET-MAD-S 1.6 cooled 6 melts of about 98 atoms (starting temperature 3700 to 4400 K) at 80 to 270 K/ps, with its pressure corrected to DFT's, to 45% of their starting temperature, and then to 300 K in a few ps. VASP, in r²SCAN+rVV10 without spin, then relaxed each glass's atoms and volume at 0 K. Springs kept the hot anions from pairing. So fast a quench leaves more disorder than a real glass has, and the composition may really crystallise or unmix.", "cell": "Number 3 of 6. One cell's values scatter about the glass's.", "atoms_in_the_cell": {"Al": 10, "La": 26, "N": 27, "O": 30, "Y": 11}, "structure": {"method": "A learned potential's quench, last relaxed in r²SCAN+rVV10 by our DFT code.", "cubic_cell_side_angstrom": 11.938, "positions_angstrom": {"Al": [[8.34, 9.97, 6.5], [6.9, 11.19, 3.52], [11.82, 2.52, 4.76], [2.63, 3.39, 6.93], [7.51, 7.06, 7.74], [0.55, 9.87, 9.46], [1.37, 2.81, 10.25], [3.37, 6.08, 4.62], [9.83, 5.57, 8.83], [8.01, 8.37, 2.01]], "La": [[3.29, 11.74, 0.1], [5.96, 2.13, 1.67], [6.18, 0.53, 10.48], [7.4, 3.15, 8.24], [8.73, 11.56, 0.88], [0.91, 5.94, 9.91], [3.75, 10.42, 3.46], [4.48, 6.03, 8.2], [5.68, 9.55, 8.59], [0.57, 5.43, 5.65], [2.57, 9.22, 6.55], [5.62, 0.19, 6.37], [5.88, 8.28, 4.85], [0.4, 11.9, 2.78], [9.45, 2.75, 2.81], [1.97, 7.76, 2.42], [8.78, 8.53, 10.49], [2.95, 1.71, 4.22], [6.43, 5.72, 2.27], [9.07, 5.62, 5.16], [10.32, 8.88, 4.01], [2.96, 8.44, 10.62], [0.94, 4.15, 1.74], [5.69, 3.89, 5.26], [9.36, 11.86, 8.92], [9.98, 6.26, 0.94]], "N": [[10.61, 4.08, 1.24], [4.74, 9.94, 6.12], [10.89, 0.94, 4.41], [2.75, 0.18, 2.33], [9.21, 5.36, 10.64], [11.61, 5.47, 8.1], [11.05, 7.2, 5.32], [10.17, 10.07, 6.34], [1.46, 10.27, 11.09], [10.22, 1.17, 7.24], [10.78, 4.04, 4.71], [8.61, 7.13, 3.28], [1.08, 2.57, 6.19], [5.75, 4.5, 0.49], [9.48, 9.14, 1.14], [6.68, 9.54, 2.74], [3.25, 4.97, 6.12], [6.44, 7.36, 9.2], [3.1, 7.94, 4.58], [9.22, 7.21, 8.3], [2.38, 3.25, 8.77], [11.49, 2.45, 10.08], [8.13, 1.72, 9.89], [7.19, 7.44, 0.54], [10.72, 10.15, 10.1], [11.04, 11.94, 0.84], [0.94, 8.2, 8.86]], "O": [[5.08, 6.02, 4.15], [4.61, 10.04, 10.69], [5.93, 11.7, 0.84], [5.37, 0.1, 3.95], [7.41, 8.47, 6.62], [7.55, 11.03, 7.71], [4.63, 1.89, 11.6], [6.84, 5.74, 6.7], [1.08, 11.24, 8.27], [2.04, 1.17, 10.54], [4.73, 0.18, 8.63], [7.6, 4.09, 3.63], [9.27, 4.2, 7.84], [7.47, 10.37, 10.78], [0.36, 9.41, 2.63], [0.29, 7.12, 0.53], [1.86, 3.9, 11.56], [5.68, 4.36, 9.41], [3.9, 2.08, 6.52], [7.16, 2.08, 6.1], [8.07, 0.5, 3.05], [7.63, 10.83, 5.12], [1.85, 11.24, 5.14], [4.67, 3.03, 3.45], [8.27, 2.13, 0.87], [3.73, 9.0, 1.32], [2.07, 5.58, 3.4], [3.79, 8.27, 8.35], [0.93, 2.45, 3.25], [3.3, 6.05, 10.22]], "Y": [[9.59, 3.1, 11.24], [2.74, 0.93, 8.41], [0.01, 0.28, 10.84], [5.84, 9.45, 0.53], [8.94, 0.81, 5.46], [6.88, 5.78, 10.85], [11.28, 3.05, 7.86], [11.02, 8.05, 7.44], [11.58, 9.46, 0.45], [11.84, 11.78, 6.33], [4.13, 3.94, 10.98]]}}, "density": {"method": "The volume that VASP's r²SCAN+rVV10 gave after the learned potential's quench.", "known_error": "It was 4% from the measured density (root mean square) in 45 oxide glasses and dense films.", "g_per_cm3": 5.58}, "thermal_conductivity": {"method": "Calculated by the harmonic theory of Allen and Feldman, in r²SCAN+rVV10 without spin, by our plane-wave PAW DFT code. That relaxed the cell's atoms again at its volume, to 0.003 eV/Å, and found its force constants by perturbation theory, at 500 eV and Γ. They were interpolated to 4×4×4 wavevectors, with the long-ranged forces of the Born charges. A mode's diffusivity sums its couplings to the others by the heat flux, and we gave that sum's delta function a Gaussian's standard deviation of 0.87 meV, which is four spacings of the lower half of the modes. The modes have Bose–Einstein statistics, and the structure is frozen at every temperature. Anharmonicity, the long free paths of sound waves, any electrons' heat and a film's interfaces are left out.", "known_error": "It usually reads low, and it failed its check on films. For about 55 bulk oxide glasses at room temperature, it gave a median 0.8 of the measured value, and 0.65 to 1.1 for eight in ten. About a quarter of those were measured as diffusivities, which we multiplied by our own heat capacities. For 19 oxide and nitride films the median was 0.8 too, but that range was 0.5 to 1.6, and it predicted the changes between one laboratory's films no better than assuming none. In–Zn and In–Ga–Zn oxides read 0.45 to 0.75, and no oxide of Hf or Zr could be checked. Other temperatures are nearly unchecked, and the cold values can be much lower still, as Si₃N₄'s was at 100 K.", "at_300_k_w_per_m_k": 0.749, "along_x_y_and_z_at_300_k_w_per_m_k": [0.743, 0.755, 0.75], "by_temperature_w_per_m_k": {"100 K": 0.419, "150 K": 0.554, "200 K": 0.646, "250 K": 0.708, "300 K": 0.749, "400 K": 0.799, "500 K": 0.825, "600 K": 0.841}}, "dielectric_response": {"method": "Perturbation theory in r²SCAN+rVV10 by our DFT code, on a shifted 2×2×2 mesh, with the ions' part from the harmonic modes at Γ. One soft mode can dominate that part in a cell.", "known_error": "These weren't themselves checked against measurements. In 356 oxide cells both constants were a median 2% above those of a method in VASP, whose static constant erred by about 25% against measured oxides. That one was 1.6 to 1.8 times too high for five of nine films with much La or Zr, and only 0.4 to 0.6 of the four highest measured constants, those of Nb₂O₅, SrTa₂O₆, LaLuO₃ and a bismuth borate.", "electronic_dielectric_constant": 5.35, "static_dielectric_constant": 27.5, "mean_born_charges_e": {"Al": 2.44, "La": 3.97, "N": -3.2, "O": -2.68, "Y": 3.54}}, "notes_on_the_results": {"remarks": ["1 of the 6 melts showed Bragg peaks at first, and ended amorphous only when cooled again, faster."]}, "run_times": ["r²SCAN+rVV10 relaxation, perturbation theory with a field and Allen–Feldman sums in our DFT code (104 atoms): 874 s on 16 vCPUs (AMD EPYC)."]}